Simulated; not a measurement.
{"series": "Core levels of the products of the adsorption of TiCl4 on metals with adsorbed O", "what_changes": "the metal, with its usual cover of O", "about": "These values are gathered from the members' own records, and the series may have further members that aren't given here. A pair of members is compared in the methods that have both. The methods disagree on it if two put it in opposite orders, each by more than any stated margin, and it's otherwise too close to tell if one is within that margin. Signs are counted likewise. A percentage is null where the mean size is within the margin. Agreement between methods doesn't show that they're right.", "quantities": [{"quantity": "Ti 2p3/2 binding energy from the Fermi level, in eV", "methods_and_checks": ["Plane-wave PAW DFT in VASP 6.6.1, as the difference of total energies with and without a core hole, corrected on a surface for the hole's periodic images. Each functional takes the same structure, which r²SCAN+rVV10 in our DFT code relaxed, mostly from a learned potential's proposal. Each element's binding energies are tied to one measured line, so the functionals' agreement on their size shows little, and it's their changes between members that test them. The runs have a frozen core, and on our test molecules r²SCAN's 2p shifts of Al, Si, P and S were on average 6 to 7% larger than all-electron PySCF's, by up to 0.6 eV, and some metals' were off by as large a share or more. A small shift whose initial- and final-state parts nearly cancel can be off by a larger one. A member with unlike atoms of an element gives the sort that its note names. Unless the quantity names an element, that atom can be of another element from one member to the next, as the one that binds comes first. Outside metals each face has its own zero, its vacuum level, so a change of binding energy between faces includes that of their potentials, and spectra wouldn't show it as it stands. Members can differ in their site and coverage, and their own records have the known errors."], "members": [{"member": "Mo(110), with half a layer of O in threefold hollows (2×1)", "note": "2p3/2 of Ti in Cl2Ti, bonded to 2 Cl, and to 2 O and Mo of the surface; its own record has a doubt; its sort is unchecked against measurements. The runs have no spin, and for such a Ti cases with and without spin compare poorly.", "RPBE": 455.48, "PBEsol": 455.44}, {"member": "Ru(0001), with a quarter layer of O in hcp hollows (2×2)", "note": "2p3/2 of Ti in Cl3Ti, bonded to 3 Cl, and to 2 O and Ru of the surface; its own record has a doubt; its sort is unchecked against measurements. The runs have no spin, and for such a Ti cases with and without spin compare poorly.", "RPBE": 455.46, "PBEsol": 455.4}]}, {"quantity": "shift from free TiCl4's Ti bonded to 4 Cl, in eV", "methods_and_checks": ["Plane-wave PAW DFT in VASP 6.6.1, as the difference of total energies with and without a core hole, corrected on a surface for the hole's periodic images. Each functional takes the same structure, which r²SCAN+rVV10 in our DFT code relaxed, mostly from a learned potential's proposal. Each element's binding energies are tied to one measured line, so the functionals' agreement on their size shows little, and it's their changes between members that test them. The runs have a frozen core, and on our test molecules r²SCAN's 2p shifts of Al, Si, P and S were on average 6 to 7% larger than all-electron PySCF's, by up to 0.6 eV, and some metals' were off by as large a share or more. A small shift whose initial- and final-state parts nearly cancel can be off by a larger one. A member with unlike atoms of an element gives the sort that its note names. Unless the quantity names an element, that atom can be of another element from one member to the next, as the one that binds comes first. Outside metals each face has its own zero, its vacuum level, so a change of binding energy between faces includes that of their potentials, and spectra wouldn't show it as it stands. Members can differ in their site and coverage, and their own records have the known errors."], "members": [{"member": "Mo(110), with half a layer of O in threefold hollows (2×1)", "note": "2p3/2 of Ti in Cl2Ti, bonded to 2 Cl, and to 2 O and Mo of the surface; counted from free TiCl4's Ti bonded to 4 Cl; its own record has a doubt; its sort is unchecked against measurements. The runs have no spin, and for such a Ti cases with and without spin compare poorly.", "RPBE": -4.22, "PBEsol": -3.96}, {"member": "Ru(0001), with a quarter layer of O in hcp hollows (2×2)", "note": "2p3/2 of Ti in Cl3Ti, bonded to 3 Cl, and to 2 O and Ru of the surface; counted from free TiCl4's Ti bonded to 4 Cl; its own record has a doubt; its sort is unchecked against measurements. The runs have no spin, and for such a Ti cases with and without spin compare poorly.", "RPBE": -4.12, "PBEsol": -3.85}]}, {"quantity": "Cl 2p3/2 binding energy from the Fermi level, in eV", "methods_and_checks": ["Plane-wave PAW DFT in VASP 6.6.1, as the difference of total energies with and without a core hole, corrected on a surface for the hole's periodic images. Each functional takes the same structure, which r²SCAN+rVV10 in our DFT code relaxed, mostly from a learned potential's proposal. Each element's binding energies are tied to one measured line, so the functionals' agreement on their size shows little, and it's their changes between members that test them. The runs have a frozen core, and on our test molecules r²SCAN's 2p shifts of Al, Si, P and S were on average 6 to 7% larger than all-electron PySCF's, by up to 0.6 eV, and some metals' were off by as large a share or more. A small shift whose initial- and final-state parts nearly cancel can be off by a larger one. A member with unlike atoms of an element gives the sort that its note names. Unless the quantity names an element, that atom can be of another element from one member to the next, as the one that binds comes first. Outside metals each face has its own zero, its vacuum level, so a change of binding energy between faces includes that of their potentials, and spectra wouldn't show it as it stands. Members can differ in their site and coverage, and their own records have the known errors."], "members": [{"member": "Mo(110), with half a layer of O in threefold hollows (2×1)", "note": "2p3/2 of Cl, bonded to 3 Mo of the surface; its sort is unchecked against measurements", "r²SCAN": 198.9, "RPBE": 198.95, "PBEsol": 199.01}, {"member": "Ru(0001), with a quarter layer of O in hcp hollows (2×2)", "note": "2p3/2 of Cl, bonded to 3 Ru of the surface; its sort is unchecked against measurements", "r²SCAN": 198.76, "RPBE": 198.84, "PBEsol": 198.89}], "agreement": {"margin": 0.1, "all methods": {"on_each_member's_sign": {"agree": 2, "disagree": 0}, "on_each_pair's_order": {"agree": 1, "disagree": 0}}, "RPBE against r²SCAN": {"on_each_member's_sign": {"agree": 2, "disagree": 0}, "on_each_pair's_order": {"agree": 1, "disagree": 0}, "mean_difference": 0.065, "mean_absolute_difference_as_percent_of_the_mean_size": 0.0, "mean_absolute_difference_in_changes_between_members_as_percent_of_their_mean_size": 21.4}, "PBEsol against r²SCAN": {"on_each_member's_sign": {"agree": 2, "disagree": 0}, "on_each_pair's_order": {"agree": 1, "disagree": 0}, "mean_difference": 0.12, "mean_absolute_difference_as_percent_of_the_mean_size": 0.1, "mean_absolute_difference_in_changes_between_members_as_percent_of_their_mean_size": 14.3}}}, {"quantity": "shift from free TiCl4's Cl bonded to Ti, in eV", "methods_and_checks": ["Plane-wave PAW DFT in VASP 6.6.1, as the difference of total energies with and without a core hole, corrected on a surface for the hole's periodic images. Each functional takes the same structure, which r²SCAN+rVV10 in our DFT code relaxed, mostly from a learned potential's proposal. Each element's binding energies are tied to one measured line, so the functionals' agreement on their size shows little, and it's their changes between members that test them. The runs have a frozen core, and on our test molecules r²SCAN's 2p shifts of Al, Si, P and S were on average 6 to 7% larger than all-electron PySCF's, by up to 0.6 eV, and some metals' were off by as large a share or more. A small shift whose initial- and final-state parts nearly cancel can be off by a larger one. A member with unlike atoms of an element gives the sort that its note names. Unless the quantity names an element, that atom can be of another element from one member to the next, as the one that binds comes first. Outside metals each face has its own zero, its vacuum level, so a change of binding energy between faces includes that of their potentials, and spectra wouldn't show it as it stands. Members can differ in their site and coverage, and their own records have the known errors."], "members": [{"member": "Mo(110), with half a layer of O in threefold hollows (2×1)", "note": "2p3/2 of Cl, bonded to 3 Mo of the surface; counted from free TiCl4's Cl bonded to Ti; its sort is unchecked against measurements", "r²SCAN": -2.03, "RPBE": -2.07, "PBEsol": -1.87}, {"member": "Ru(0001), with a quarter layer of O in hcp hollows (2×2)", "note": "2p3/2 of Cl, bonded to 3 Ru of the surface; counted from free TiCl4's Cl bonded to Ti; its sort is unchecked against measurements", "r²SCAN": -2.06, "RPBE": -2.05, "PBEsol": -1.84}], "agreement": {"margin": 0.1, "all methods": {"on_each_member's_sign": {"agree": 2, "disagree": 0}, "on_each_pair's_order": {"agree": 0, "disagree": 0, "too_close_to_tell": 1}}, "RPBE against r²SCAN": {"on_each_member's_sign": {"agree": 2, "disagree": 0}, "on_each_pair's_order": {"agree": 0, "disagree": 0, "too_close_to_tell": 1}, "mean_difference": -0.015, "mean_absolute_difference_as_percent_of_the_mean_size": 1.2, "mean_absolute_difference_in_changes_between_members_as_percent_of_their_mean_size": null}, "PBEsol against r²SCAN": {"on_each_member's_sign": {"agree": 2, "disagree": 0}, "on_each_pair's_order": {"agree": 0, "disagree": 0, "too_close_to_tell": 1}, "mean_difference": 0.19, "mean_absolute_difference_as_percent_of_the_mean_size": 9.3, "mean_absolute_difference_in_changes_between_members_as_percent_of_their_mean_size": null}}}, {"quantity": "shift from the substrate's own line, of a surface atom that the species has changed, in eV", "methods_and_checks": ["Plane-wave PAW DFT in VASP 6.6.1, as the difference of total energies with and without a core hole, corrected on a surface for the hole's periodic images. Each functional takes the same structure, which r²SCAN+rVV10 in our DFT code relaxed, mostly from a learned potential's proposal. Each element's binding energies are tied to one measured line, so the functionals' agreement on their size shows little, and it's their changes between members that test them. The runs have a frozen core, and on our test molecules r²SCAN's 2p shifts of Al, Si, P and S were on average 6 to 7% larger than all-electron PySCF's, by up to 0.6 eV, and some metals' were off by as large a share or more. A small shift whose initial- and final-state parts nearly cancel can be off by a larger one. A member with unlike atoms of an element gives the sort that its note names. Unless the quantity names an element, that atom can be of another element from one member to the next, as the one that binds comes first. Outside metals each face has its own zero, its vacuum level, so a change of binding energy between faces includes that of their potentials, and spectra wouldn't show it as it stands. Members can differ in their site and coverage, and their own records have the known errors."], "members": [{"member": "Mo(110), with half a layer of O in threefold hollows (2×1)", "note": "3d5/2 of surface Mo bonded to O and 10 Mo, and to Cl of the species; its sort is unchecked against measurements", "r²SCAN": 0.25, "RPBE": 0.22, "PBEsol": 0.22}, {"member": "Ru(0001), with a quarter layer of O in hcp hollows (2×2)", "note": "3d5/2 of surface Ru bonded to 9 Ru, and to Cl of the species; its sort is unchecked against measurements", "r²SCAN": -0.27, "RPBE": -0.25, "PBEsol": -0.22}], "agreement": {"margin": 0.1, "all methods": {"on_each_member's_sign": {"agree": 2, "disagree": 0}, "on_each_pair's_order": {"agree": 1, "disagree": 0}}, "RPBE against r²SCAN": {"on_each_member's_sign": {"agree": 2, "disagree": 0}, "on_each_pair's_order": {"agree": 1, "disagree": 0}, "mean_difference": -0.005, "mean_absolute_difference_as_percent_of_the_mean_size": 9.6, "mean_absolute_difference_in_changes_between_members_as_percent_of_their_mean_size": 9.6}, "PBEsol against r²SCAN": {"on_each_member's_sign": {"agree": 2, "disagree": 0}, "on_each_pair's_order": {"agree": 1, "disagree": 0}, "mean_difference": 0.01, "mean_absolute_difference_as_percent_of_the_mean_size": 15.4, "mean_absolute_difference_in_changes_between_members_as_percent_of_their_mean_size": 15.4}}}]}